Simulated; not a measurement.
{"formula": "Hf6MnFe5", "space_group": "Immm", "property": "Mössbauer parameters", "of": {"nucleus": "57Fe"}, "method": {"name": "r²SCAN", "program": "dft", "known_error": "In our tests its isomer shifts missed 37 measured ones by 0.07 mm/s on average, and its splittings were typically a quarter off, but far more in FeSi, FeP and FeSe and where d orbitals are nearly degenerate."}, "notes": ["The parameters are for atoms at rest. Velocities are for the γ ray of 14.41 keV. The splitting has the sign of eQVzz, for the excited level's tabulated quadrupole moment Q of +160 mb (Stone, IAEA, INDC(NDS)-0833, 2021). A site's number counts its element's sites in the structure's order.", "The isomer shift is against α-iron, at room temperature, from the density at the nucleus by a straight line that is fitted to the measured shifts of 37 sites.", "Spin–orbit coupling is left out, which can move the gradients at and beside Hf. In our tests it moved some heavy elements' by next to nothing, and Bi's in Bi₂Se₃ by over half.", "The remaining notes are on the crystal's structure and ground state.", "r²SCAN puts the magnetic metals Cr, Fe and Co too low in energy beside many of their compounds, so one that has been made can seem unstable, most of all where that element is among its competing phases."], "caution": "Some of these results are doubtful; see the notes after them.", "values": {"sites": {"Fe1": {"isomer_shift_mm_per_s": -0.15, "quadrupole_splitting_mm_per_s": -0.34, "Vzz_1e21_V_per_m2": -2.02, "asymmetry": 0.01, "Vzz_axis": "along b"}, "Fe2": {"isomer_shift_mm_per_s": -0.16, "quadrupole_splitting_mm_per_s": 0.16, "Vzz_1e21_V_per_m2": 0.95, "asymmetry": 0.01, "Vzz_axis": "along b"}, "Fe3": {"isomer_shift_mm_per_s": -0.15, "quadrupole_splitting_mm_per_s": 0.05, "Vzz_1e21_V_per_m2": 0.28, "asymmetry": 0.25, "Vzz_axis": "along b"}}, "mean_isomer_shift_mm_per_s": -0.15}, "structure": {"cell": {"a": 4.419, "b": 6.249, "c": 13.257}, "sites": [["Hf", "4g", 0, 0.2487, 0], ["Hf", "8l", 0, 0.2506, 0.3339], ["Mn", "2b", 0, 0.5, 0.5], ["Fe", "2c", 0.5, 0.5, 0], ["Fe", "4i", 0, 0, 0.1675], ["Fe", "4j", 0.5, 0, 0.333]], "relaxed_in": "r²SCAN", "starting_structure": "a calculated one from the Alexandria database"}, "ground_state": {"method": "r²SCAN", "program": "dft", "energy_above_hull_meV_per_atom": 74, "magnetic_order": "none"}, "notes_on_the_results": {"notes": ["At Fe2, a coarser mesh of k-points changes the quadrupole splitting by 0.01 mm/s.", "At Fe3, a coarser mesh of k-points changes the quadrupole splitting by 0.01 mm/s.", "By Löwdin's projections, Fe1's d orbitals hold 6.97 electrons, and dxy + dx²−y² − (dxz + dyz)/2 − dz² is −0.02, with z along the axis of Vzz; Fe2's d orbitals hold 6.97 electrons, and dxy + dx²−y² − (dxz + dyz)/2 − dz² is +0.01, with z along the axis of Vzz; Fe3's d orbitals hold 6.98 electrons, and dxy + dx²−y² − (dxz + dyz)/2 − dz² is +0.01, with z along the axis of Vzz. These counts move charge from anions to cations, so they compare only between sites with like neighbours, and to about 0.03 electron. A positive imbalance makes Vzz more positive, but uneven p orbitals, which aren't counted, often outweigh it."]}, "run_times": {"this_property": ["r²SCAN single point with electric field gradients (12 atoms, 1,080 k-points): 37 s on 16 vCPUs (AMD EPYC).", "r²SCAN single point with electric field gradients (12 atoms, 480 k-points): 2.9 min on 4 vCPUs (Intel Xeon).", "r²SCAN single point (12 atoms, 480 k-points): 3.5 min on 4 vCPUs (Intel Xeon).", "Together these used 35 vCPU-minutes."]}}